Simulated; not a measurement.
{"material": "amorphous Si₆₀Mg₂₁Ti₁₂B₇ oxide", "family": "silicate glasses and oxynitrides", "design": {"base": "Si", "second": "Ti", "second_percent": 12, "third": "B", "third_percent": 7, "fourth": "Mg", "fourth_percent": 21, "nitrogen": 0}, "nominal_atomic_percent": {"B": 2.54, "Mg": 7.62, "O": 63.7, "Si": 21.78, "Ti": 4.36}, "method": "One cell of this glass, which learned potentials quenched from the melt and DFT then relaxed. One cell's values scatter about the glass's. Springs kept the hot anions from pairing. So fast a quench leaves more disorder than a real glass has, and the composition may really crystallise or unmix. VASP then calculated the cells in r²SCAN+rVV10 at one k-point, without spin. A cell counts as relaxed if no force is over 0.15 eV/Å. A learned potential proposes how the ions follow a strain or a field, and directions in which it slides are pinned. That can leave one cell's modulus a fifth too high. The moduli are Voigt's averages, an upper bound. Neighbours are counted within 1.32 times the cation's usual distance to its three nearest anions, and their means are over the cations. The mean bond length averages each kind of bond's median. The formation energy is from the elements' crystals and molecules, whose runs had their own cutoff and k-meshes, with no correction. The electrons' responses are plain r²SCAN's. The spectrum is of independent electrons on a finer mesh, with the empty bands raised by HSE06's shift. Tauc's line is fitted where α is 30,000 to 100,000 per cm, and no gap is given where it ends well below the cells' lowest transitions. The index is at 633 nm, from ε∞ in a finite field, with that spectrum's dispersion.", "check_against_measurements": {"summary": "Against measurements on dense films and bulk glasses of oxides and oxynitrides, this method's mean error, and its root-mean-square error in a change, were: density 1% low and 5% (45 cases); Young's modulus 18% low and 21% (29 cases); index 1% high and 3% (34 cases); dielectric constant κ 3% low and 37% (76 cases); Tauc gap 13% low and 23% (31 cases, and 1 with no value). Over amorphous materials of all sorts, they were 1% high and 2% for 50 bond lengths, and 1% high and 13% for 53 coordination numbers. No formation energy or thermal conductivity was compared.", "properties": {"density": {"bar": "met", "least_change_taken_as_resolved": "12%"}, "Young's modulus": {"bar": "missed, with an error in a change of 21% (23% among films), against a bar of 11% and 64% for predicting no change", "least_change_taken_as_resolved": "26%"}, "refractive index": {"bar": "missed, with an error in a change of 4.1% among films, against a bar of 3.5% and 19% for predicting no change", "least_change_taken_as_resolved": "7%"}, "dielectric constant κ": {"bar": "missed, with an error in a change of 37% (45% among films), against a bar of 15% and 90% for predicting no change", "least_change_taken_as_resolved": "57%"}, "Tauc gap": {"bar": "missed, with an error in a change of 23%, against a bar of 9% and 39% for predicting no change", "least_change_taken_as_resolved": "26%"}, "mean bond length": {"bar": "missed, with an error in a change of 2.7% among films, against a bar of 2% and 22% for predicting no change", "least_change_taken_as_resolved": "4%"}, "mean coordination number": {"bar": "missed, with an error in a change of 13% (15% among films), against a bar of 10% and 69% for predicting no change", "least_change_taken_as_resolved": "17%"}}}, "atoms_in_the_cell": {"B": 2, "Mg": 8, "O": 63, "Si": 22, "Ti": 4}, "density_g_per_cm3": 2.748, "youngs_modulus_gpa": 88.346, "mean_coordination": 4.333, "mean_bond_length_angstrom": 1.781, "formation_energy_ev_per_atom": -2.956, "static_dielectric_constant": 6.748, "refractive_index": 1.652, "tauc_gap_ev": 4.274, "bulk_modulus_gpa": 65.801, "shear_modulus_gpa": 34.612, "electronic_dielectric_constant": 2.672, "hse06_gap_between_levels_at_gamma_ev": 4.396, "failures": [], "structure_from_the_learned_potential": {"cubic_cell_side_angstrom": 10.738, "positions_angstrom": {"B": [[7.606, 5.218, 8.138], [7.996, 8.779, 2.127]], "Mg": [[10.003, 6.083, 9.46], [2.207, 1.928, 2.673], [6.561, 9.803, 4.494], [1.055, 4.125, 0.964], [0.649, 7.11, 6.03], [2.928, 8.242, 8.816], [4.878, 4.992, 7.655], [2.535, 10.104, 0.18]], "O": [[4.54, 3.063, 7.417], [2.79, 1.662, 8.886], [9.33, 7.259, 5.367], [2.842, 10.572, 6.56], [1.597, 6.019, 1.678], [9.167, 8.707, 1.382], [9.759, 4.738, 5.412], [3.321, 0.443, 1.711], [7.177, 1.045, 5.08], [6.756, 8.015, 5.646], [1.921, 2.079, 6.443], [6.922, 9.646, 9.357], [2.923, 7.726, 2.894], [7.907, 9.32, 3.318], [8.607, 8.781, 7.462], [8.857, 4.622, 8.421], [5.386, 7.189, 3.645], [3.823, 8.748, 5.067], [9.862, 0.251, 5.299], [5.814, 7.126, 10.179], [10.132, 5.052, 0.385], [6.944, 8.19, 1.426], [1.79, 0.612, 4.345], [0.375, 2.683, 2.165], [8.579, 3.409, 1.678], [4.593, 0.865, 5.246], [1.55, 9.513, 9.113], [9.614, 9.88, 9.577], [4.448, 5.179, 0.55], [5.008, 9.621, 2.978], [3.266, 7.506, 0.198], [4.625, 2.891, 10.139], [9.101, 2.451, 6.52], [5.726, 0.094, 0.628], [3.773, 6.228, 8.823], [5.562, 3.364, 4.741], [1.026, 9.111, 5.399], [0.972, 6.447, 4.288], [7.74, 6.315, 7.272], [2.36, 7.826, 7.014], [5.127, 5.726, 5.845], [9.391, 5.68, 2.872], [0.266, 5.839, 7.577], [2.787, 4.849, 6.766], [5.41, 0.895, 8.766], [5.659, 1.35, 2.933], [2.842, 3.294, 1.468], [9.138, 2.304, 3.877], [4.164, 9.552, 9.703], [6.49, 4.831, 8.642], [0.714, 0.36, 0.143], [3.089, 2.635, 4.469], [0.77, 3.478, 8.119], [7.441, 5.752, 4.503], [0.178, 9.973, 3.077], [9.27, 0.811, 1.655], [0.296, 0.961, 8.287], [7.653, 5.722, 0.823], [1.126, 6.714, 9.809], [1.131, 8.676, 0.946], [8.384, 7.521, 9.805], [3.23, 5.223, 3.777], [2.322, 4.295, 9.963]], "Si": [[6.12, 6.566, 4.931], [9.069, 5.827, 4.442], [0.458, 10.399, 4.568], [8.356, 9.026, 9.067], [5.721, 1.798, 4.511], [4.891, 0.252, 1.999], [7.206, 7.142, 0.239], [2.923, 1.188, 5.486], [2.126, 6.318, 3.243], [9.557, 2.261, 2.301], [1.657, 7.233, 0.52], [0.379, 10.524, 9.387], [4.372, 6.457, 10.336], [4.231, 8.311, 3.572], [4.386, 2.148, 8.704], [8.816, 1.519, 5.222], [2.571, 9.084, 6.056], [8.139, 7.615, 6.457], [3.599, 3.831, 0.192], [8.936, 4.962, 1.452], [5.52, 10.388, 9.8], [1.501, 1.991, 7.969]], "Ti": [[1.923, 5.231, 8.283], [9.956, 4.013, 7.078], [3.837, 4.184, 5.117], [10.352, 10.057, 1.401]]}}, "structure_relaxed_by_dft": {"cubic_cell_side_angstrom": 10.711, "positions_angstrom": {"B": [[7.576, 5.202, 8.131], [7.975, 8.755, 2.152]], "Mg": [[9.986, 6.064, 9.422], [2.19, 1.909, 2.664], [6.516, 9.792, 4.519], [1.046, 4.097, 0.949], [0.652, 7.092, 6.028], [2.924, 8.227, 8.803], [4.865, 4.995, 7.623], [2.53, 10.103, 0.174]], "O": [[4.521, 3.07, 7.385], [2.783, 1.661, 8.86], [9.315, 7.238, 5.347], [2.847, 10.546, 6.556], [1.584, 5.999, 1.672], [9.155, 8.648, 1.413], [9.734, 4.718, 5.402], [3.318, 0.458, 1.697], [7.162, 1.046, 5.087], [6.729, 7.986, 5.631], [1.909, 2.078, 6.417], [6.9, 9.617, 9.314], [2.887, 7.719, 2.899], [7.865, 9.289, 3.347], [8.601, 8.757, 7.434], [8.833, 4.609, 8.406], [5.367, 7.16, 3.606], [3.84, 8.726, 5.061], [9.845, 0.235, 5.314], [5.805, 7.119, 10.143], [10.104, 5.029, 0.367], [6.921, 8.192, 1.418], [1.794, 0.601, 4.334], [0.364, 2.662, 2.151], [8.539, 3.387, 1.667], [4.593, 0.864, 5.234], [1.536, 9.492, 9.074], [9.579, 9.865, 9.57], [4.45, 5.166, 0.557], [4.985, 9.602, 2.959], [3.264, 7.487, 0.209], [4.62, 2.877, 10.113], [9.077, 2.435, 6.526], [5.73, 0.111, 0.617], [3.763, 6.212, 8.803], [5.555, 3.375, 4.737], [1.039, 9.074, 5.392], [0.941, 6.416, 4.281], [7.721, 6.298, 7.262], [2.373, 7.792, 7.004], [5.108, 5.717, 5.819], [9.387, 5.65, 2.85], [0.267, 5.836, 7.561], [2.781, 4.849, 6.735], [5.402, 0.894, 8.718], [5.658, 1.353, 2.928], [2.832, 3.282, 1.474], [9.118, 2.277, 3.869], [4.15, 9.538, 9.684], [6.454, 4.827, 8.637], [0.721, 0.374, 0.146], [3.084, 2.627, 4.442], [0.772, 3.486, 8.103], [7.433, 5.739, 4.475], [0.171, 9.947, 3.071], [9.224, 0.787, 1.637], [0.279, 0.977, 8.269], [7.622, 5.711, 0.832], [1.132, 6.695, 9.781], [1.126, 8.662, 0.938], [8.371, 7.501, 9.779], [3.217, 5.215, 3.761], [2.327, 4.289, 9.939]], "Si": [[6.106, 6.544, 4.895], [9.067, 5.811, 4.418], [0.46, 10.362, 4.563], [8.338, 9.001, 9.036], [5.719, 1.81, 4.504], [4.89, 0.261, 1.987], [7.191, 7.132, 0.242], [2.924, 1.186, 5.469], [2.104, 6.299, 3.238], [9.516, 2.238, 2.287], [1.653, 7.218, 0.523], [0.37, 10.509, 9.366], [4.372, 6.442, 10.314], [4.216, 8.29, 3.553], [4.379, 2.147, 8.671], [8.8, 1.504, 5.222], [2.585, 9.057, 6.049], [8.121, 7.589, 6.433], [3.6, 3.818, 0.204], [8.907, 4.939, 1.439], [5.514, 10.37, 9.766], [1.492, 1.994, 7.946]], "Ti": [[1.926, 5.231, 8.265], [9.924, 3.994, 7.062], [3.82, 4.176, 5.108], [10.318, 10.018, 1.395]]}}, "run_times": ["melt and quench on the learned potential PET-MAD-S 1.6 (with VASP's single points, to correct its pressure), 6 runs (97 to 102 atoms): 6,916 to 9,325 s each on 4 vCPUs (AMD EPYC).", "r²SCAN+rVV10 relaxation in VASP, 6 runs (97 to 102 atoms): 204 to 2,173 s each on 16 vCPUs (AMD EPYC, Intel Xeon).", "r²SCAN response to a field in VASP, 4 runs (97 to 99 atoms): 732 to 3,331 s each on 16 vCPUs (AMD EPYC, Intel Xeon).", "r²SCAN+rVV10 force constants in VASP, 4 runs (97 to 99 atoms): 486 to 1,079 s each on 16 vCPUs (AMD EPYC, Intel Xeon).", "r²SCAN+rVV10 elastic constants in VASP, 6 runs (97 to 102 atoms): 813 to 2,807 s each on 16 vCPUs (AMD EPYC, Intel Xeon).", "HSE06 levels in VASP, 4 runs (97 to 99 atoms): 111 to 194 s each on 16 vCPUs (AMD EPYC, Intel Xeon).", "r²SCAN optical spectrum in VASP, 4 runs (97 to 99 atoms): 344 to 688 s each on 16 vCPUs (AMD EPYC, Intel Xeon).", "r²SCAN response to a field in VASP (again, by damped steps, as the Born charges had missed their sum rule), 3 runs (97 to 99 atoms): 2,098 to 3,444 s each on 16 vCPUs (AMD EPYC)."]}